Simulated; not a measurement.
{"formula": "CsSn2Br5", "space_group": "I4/mcm", "property": "band gap under pressure", "method": {"name": "r²SCAN+rVV10, from cells of slightly less and more volume with the shape and atoms relaxed, at 0 K", "program": "dft", "known_error": "In our tests of r²SCAN on nine mostly stiff crystals without moments, the gap's dE/d ln V was on average 1.0 eV from the measured one and its dE/dP 7 meV per GPa, though a soft crystal's error per GPa can be many times that."}, "notes": ["The slopes leave out spin–orbit coupling, which can change them.", "The remaining notes are on the crystal's structure and ground state.", "The gap of a halide in r²SCAN+rVV10 is typically 25 to 35% too narrow, by our tests."], "caution": "Some of these results are doubtful; see the notes after them.", "structure": {"cell": {"a": 8.443, "c": 15.165}, "sites": [["Cs", "4a", 0, 0, 0.25], ["Sn", "8h", 0.1818, 0.6818, 0], ["Br", "4c", 0, 0, 0], ["Br", "16l", 0.1582, 0.6582, 0.3698]], "relaxed_in": "r²SCAN+rVV10", "starting_structure": "a measured one from the Crystallography Open Database"}, "values": {"gap_slope_with_pressure_meV_per_GPa": -92.0, "gap_slope_with_log_volume_eV": 1.28, "least_direct_gap_slope_with_log_volume_eV": 0.6, "hydrostatic_bulk_modulus_GPa": 13.9}, "ground_state": {"method": "r²SCAN+rVV10", "program": "dft", "energy_above_hull_meV_per_atom": 0, "band_gap_eV": 2.61, "band_gap_with_spin_orbit_eV": 2.54, "magnetic_order": "none"}, "notes_on_the_results": {"notes": ["With 2% less and more volume (steps of 0.02 in ln V), and the shape and atoms relaxed, the pressure changes by +0.29 and −0.26 GPa, which is a bulk modulus of 13.9 GPa. Each 1% of volume changes a by 0.24% and c by 0.53%.", "The r²SCAN+rVV10 gap changes by −26 meV when squeezed and by +25 meV when stretched, so dE/d ln V is 1.28 eV and dE/dP is −92.0 meV per GPa.", "The least direct gap changes by −14 meV when squeezed and by +10 meV when stretched, so its dE/d ln V is 0.60 eV and its dE/dP is −43.4 meV per GPa.", "A slope of under 1 eV in the volume is within the method's error, so even its sign is unsure."]}, "run_times": {"this_property": ["r²SCAN+rVV10 relaxation in a fixed cell, 7 runs (16 atoms, 75 k-points): from 10 s (1 step) to 19 s (4 steps) on 16 vCPUs (AMD EPYC), summing to 90 s.", "r²SCAN+rVV10 single point with band energies, 3 runs (16 atoms, 16 k-points, bands at 18 k-points): 8 to 10 s each on 16 vCPUs (AMD EPYC), summing to 27 s.", "Together these used 31 vCPU-minutes."]}}